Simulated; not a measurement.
{"material": "AlN with La on 8.33% of the cation sites, with the dopants filling adjacent basal planes in turn, stress-free", "series": ["AlN with 4 La on cation sites, in a cell of 48 formula units, stress-free: the dopants' arrangement changes", "AlN with 4 X on cation sites, in a cell of 48 formula units, with the dopants filling adjacent basal planes in turn, stress-free: the element X changes", "AlN with n La on cation sites, in a cell of 48 formula units, with the dopants filling adjacent basal planes in turn, stress-free: the number n changes"], "method": "Plane-wave PAW DFT in our DFT code, with static nuclei, in a neutral periodic cell of 48 formula units, Al44La4N48. Structures were searched with the learned potential PET-MAD, which also proposed the steps, and relaxed on r²SCAN+rVV10's forces at the k-point (¼, ¼, ¼). Values in r²SCAN, PBEsol and LDA are each relaxed again in that functional, on its own lattice, and HSE06's are single points on the r²SCAN+rVV10 structures. Energies, gaps and charges are taken on four k-points that include Γ, after a search for lower electronic states, which also tries spin in the main method, and in the others if the gap is narrow. A gap is between the last filled and the first empty level there, a defect's included. The smooth cutoff is centred at 570 eV, or 510 eV in HSE06. The cell's size and c/a are free, and it keeps its hexagonal or cubic shape. Coordinations are Hoppe's effective ones, with their weighted bond lengths. The layered structure is the wurtzite's own cell, relaxed with each column's mean buckling held at zero, so it needn't be a minimum. Rock salt and zinc blende have a quasi-random arrangement of their own. Two cells' levels are lined up by the mean electrostatic potential at their N atoms. There is no vibrational, surface or interface energy.", "known_errors": ["The checks against measurements give mean differences, for r²SCAN+rVV10 unless another method is named. Our marks were set beforehand. A value's is in brackets, and changes between compositions or stresses have to be within 50% of their size, with 80% going the right way.", "The lattice constant a, against AlScN and GaScN films: 0.8% off on 13 values (mark 1%); the changes are 31% off; 9 of 9 go the right way. This met our marks.", "The ratio c/a, against AlScN, AlBN, GaScN and ZnMgO films: 0.9% off on 20 values (mark 1.5%); the changes are 33% off; 12 of 12 go the right way. This met our marks.", "The HSE06 gap, against AlScN, AlBN, AlYN and ZnMgO films: 12% off on 13 values (mark 10%); the changes are 39% off; 7 of 8 go the right way. This missed our marks.", "The dopant's share past which rock salt is lower than wurtzite, against where it first appears in films: 33% off on 4 values (mark 25%). This missed our marks. It's 49% against 35 to 40% in AlScN, 37% against 58% in ZnMgO, and 19% against 30% in AlCrN.", "Other dopants weren't checked, nor the effects of vacancies or strain.", "VASP's r²SCAN+rVV10 differs by 1% on 7 energies (of 339 meV per formula unit on average).", "In undoped crystals, on 33 energies (of 350 meV per formula unit on average), the differences from the RPA are 3% for r²SCAN+rVV10, 5% for r²SCAN, 9% for PBEsol, 6% for LDA and 4% for HSE06.", "A doped cell's stress-free phases are searched twice, the second time harder. So a lower form may remain.", "Another quasi-random arrangement of the dopants changed 36 energies between phases by 5% on average, and 27 meV per formula unit at most."], "energy_over_the_wurtzite_phase_meV_per_formula_unit": {"layered hexagonal (held flat)": {"r²SCAN+rVV10": 307.9, "r²SCAN": 315.1, "PBEsol": 257.7, "LDA": 262.6, "HSE06": 298.9, "methods_agree_on_the_sign": "yes"}, "rock salt": {"r²SCAN+rVV10": 405.9, "r²SCAN": 440.7, "PBEsol": 307.5, "LDA": 303.0, "HSE06": 397.7, "methods_agree_on_the_sign": "yes"}, "zinc blende": {"r²SCAN+rVV10": 13.0, "r²SCAN": 13.3, "PBEsol": 14.9, "LDA": 14.6, "HSE06": 16.0, "methods_agree_on_the_sign": "yes"}}, "lowest_of_these": {"r²SCAN+rVV10": "wurtzite", "r²SCAN": "wurtzite", "PBEsol": "wurtzite", "LDA": "wurtzite", "HSE06": "wurtzite"}, "changes": {"from": "AlN with La on 8.33% of the cation sites, stress-free", "the wurtzite phase's own energy, in meV per formula unit": {"r²SCAN+rVV10": 30.5, "r²SCAN": 30.7, "PBEsol": 26.7, "LDA": 26.8, "HSE06": 32.9, "methods_agree_on_the_sign": "yes"}, "the layered hexagonal (held flat) phase's energy over the wurtzite phase's, in meV per formula unit": {"r²SCAN+rVV10": 33.4, "r²SCAN": 32.7, "PBEsol": 30.2, "LDA": 32.8, "HSE06": 30.3, "methods_agree_on_the_sign": "yes"}, "the rock salt phase's energy over the wurtzite phase's, in meV per formula unit": {"r²SCAN+rVV10": -30.4, "r²SCAN": -30.7, "PBEsol": -26.7, "LDA": -26.8, "HSE06": -33.0, "methods_agree_on_the_sign": "yes"}, "the zinc blende phase's energy over the wurtzite phase's, in meV per formula unit": {"r²SCAN+rVV10": -30.4, "r²SCAN": -30.7, "PBEsol": -26.7, "LDA": -26.9, "HSE06": -32.9, "methods_agree_on_the_sign": "yes"}, "the wurtzite phase's gap, in eV": {"r²SCAN+rVV10": -0.7, "r²SCAN": -0.69, "PBEsol": -0.54, "LDA": -0.66, "HSE06": -0.71, "methods_agree_on_the_sign": "yes"}, "the wurtzite phase's last filled and first empty levels, in eV": {"HSE06": [0.39, -0.32]}}, "phases": {"wurtzite": {"search": "PET-MAD relaxed 51 starts, of which 51 kept this phase, and r²SCAN+rVV10 refined 2.", "r²SCAN+rVV10": {"a_A": 3.17, "c_A": 5.103, "c_over_a": 1.61, "mean_u": 0.3814, "least_and_most_buckling_of_a_column_A": [0.38, 0.7], "volume_per_cation_site_A3": 22.2, "by_element": {"Al": {"coordination": 4.0, "bond_A": 1.905, "bader_charge_e": 2.49}, "La": {"coordination": 3.9, "bond_A": 2.265, "bader_charge_e": 1.74}, "N": {"coordination": 3.7, "bond_A": 1.91, "bader_charge_e": -2.43}}}, "r²SCAN": {"a_A": 3.174, "c_A": 5.111}, "PBEsol": {"a_A": 3.177, "c_A": 5.105}, "LDA": {"a_A": 3.152, "c_A": 5.066}, "gap_eV": {"r²SCAN+rVV10": 2.7, "r²SCAN": 2.73, "PBEsol": 2.23, "LDA": 2.25, "HSE06": 3.52}}, "layered hexagonal (held flat)": {"r²SCAN+rVV10": {"a_A": 3.367, "c_A": 4.35, "c_over_a": 1.292, "mean_u": 0.5, "least_and_most_buckling_of_a_column_A": [0.0, 0.0], "volume_per_cation_site_A3": 21.36, "by_element": {"Al": {"coordination": 4.2, "bond_A": 1.949, "bader_charge_e": 2.51}, "La": {"coordination": 4.7, "bond_A": 2.273, "bader_charge_e": 1.75}, "N": {"coordination": 4.0, "bond_A": 1.949, "bader_charge_e": -2.44}}}, "r²SCAN": {"a_A": 3.371, "c_A": 4.364}, "PBEsol": {"a_A": 3.382, "c_A": 4.329}, "LDA": {"a_A": 3.356, "c_A": 4.289}, "gap_eV": {"r²SCAN+rVV10": 2.4, "r²SCAN": 2.38, "PBEsol": 1.9, "LDA": 2.07, "HSE06": 3.16}, "last_filled_and_first_empty_levels'_shifts_from_the_wurtzite_phase_eV": {"HSE06": [0.73, 0.37]}}, "rock salt": {"search": "PET-MAD relaxed 51 starts, of which 51 kept this phase, and r²SCAN+rVV10 refined 2.", "r²SCAN+rVV10": {"a_A": 4.216, "volume_per_cation_site_A3": 18.73, "by_element": {"Al": {"coordination": 5.2, "bond_A": 2.01, "bader_charge_e": 2.52}, "La": {"coordination": 6.3, "bond_A": 2.424, "bader_charge_e": 1.8}, "N": {"coordination": 4.9, "bond_A": 2.013, "bader_charge_e": -2.46}}}, "r²SCAN": {"a_A": 4.224}, "PBEsol": {"a_A": 4.213}, "LDA": {"a_A": 4.179}, "gap_eV": {"r²SCAN+rVV10": 2.76, "r²SCAN": 2.77, "PBEsol": 2.39, "LDA": 2.37, "HSE06": 3.43}, "last_filled_and_first_empty_levels'_shifts_from_the_wurtzite_phase_eV": {"HSE06": [0.0, -0.08]}}, "zinc blende": {"search": "PET-MAD relaxed 51 starts, of which 51 kept this phase, and r²SCAN+rVV10 refined 2.", "r²SCAN+rVV10": {"a_A": 4.462, "volume_per_cation_site_A3": 22.21, "by_element": {"Al": {"coordination": 4.0, "bond_A": 1.904, "bader_charge_e": 2.48}, "La": {"coordination": 4.0, "bond_A": 2.311, "bader_charge_e": 1.79}, "N": {"coordination": 3.7, "bond_A": 1.907, "bader_charge_e": -2.43}}}, "r²SCAN": {"a_A": 4.468}, "PBEsol": {"a_A": 4.469}, "LDA": {"a_A": 4.434}, "gap_eV": {"r²SCAN+rVV10": 3.13, "r²SCAN": 3.17, "PBEsol": 2.54, "LDA": 2.57, "HSE06": 3.84}, "last_filled_and_first_empty_levels'_shifts_from_the_wurtzite_phase_eV": {"HSE06": [-0.44, -0.11]}}}, "r²SCAN+rVV10_structure_of_the_wurtzite_phase": {"cell_A": [[9.51, 0.0, 0.0], [0.0, 10.981, 0.0], [0.0, 0.0, 10.206]], "fractional_positions": {"Al": "0.9992 0.0079 0.9924; 0.1612 0.2601 0.9954; 0.0008 0.1662 0.2461; 0.1673 0.4168 0.2474; 0.9971 0.0041 0.5019; 0.1611 0.2534 0.5009; 0.9997 0.1698 0.7489; 0.1646 0.4170 0.7485; 0.9918 0.4932 0.9983; 0.9974 0.6631 0.2615; 0.1639 0.9162 0.2750; 0.9988 0.4959 0.4984; 0.1647 0.7465 0.5007; 0.9920 0.6596 0.7397; 0.1636 0.9233 0.7304; 0.3314 0.1695 0.2765; 0.4998 0.4209 0.2639; 0.3334 0.0008 0.4993; 0.5023 0.2545 0.5003; 0.3301 0.1743 0.7321; 0.5016 0.4237 0.7405; 0.3332 0.5025 0.9953; 0.4989 0.7372 0.9934; 0.3343 0.6659 0.2591; 0.4996 0.9135 0.2753; 0.3305 0.4992 0.5016; 0.5019 0.7426 0.5017; 0.3355 0.6627 0.7442; 0.4982 0.9084 0.7319; 0.8393 0.2521 0.9965; 0.6690 0.1655 0.2750; 0.8311 0.4153 0.2475; 0.6709 0.9957 0.5020; 0.8385 0.2524 0.5003; 0.6749 0.1671 0.7321; 0.8335 0.4160 0.7483; 0.6704 0.5080 0.9960; 0.8341 0.7392 0.9952; 0.6662 0.6668 0.2468; 0.8379 0.9137 0.2610; 0.6705 0.5021 0.4998; 0.8319 0.7471 0.5001; 0.6672 0.6660 0.7488; 0.8415 0.9116 0.7415", "La": "0.1508 0.7546 0.9965; 0.3321 0.0111 0.0057; 0.5126 0.2627 0.0051; 0.6736 0.9843 0.0009", "N": "0.0026 0.9976 0.1878; 0.1711 0.2486 0.1882; 0.0002 0.1673 0.4337; 0.1660 0.4171 0.4353; 0.9951 0.0073 0.6838; 0.1592 0.2546 0.6845; 0.0007 0.1732 0.9410; 0.1623 0.4237 0.9402; 0.9987 0.4996 0.1888; 0.1652 0.7503 0.2298; 0.9960 0.6619 0.4468; 0.1613 0.9165 0.4590; 0.9992 0.4953 0.6845; 0.1638 0.7477 0.6936; 0.9692 0.6417 0.9216; 0.1487 0.9427 0.9085; 0.3323 0.0004 0.2434; 0.5007 0.2498 0.2391; 0.3297 0.1718 0.4596; 0.5012 0.4236 0.4486; 0.3356 0.0031 0.6863; 0.5046 0.2549 0.6893; 0.3135 0.1961 0.9112; 0.5042 0.4486 0.9235; 0.3351 0.4999 0.1888; 0.4978 0.7527 0.1893; 0.3345 0.6639 0.4453; 0.5016 0.9102 0.4588; 0.3288 0.4975 0.6863; 0.5015 0.7401 0.6834; 0.3460 0.6557 0.9280; 0.4899 0.8853 0.9111; 0.6662 0.9987 0.2342; 0.8288 0.2468 0.1889; 0.6721 0.1665 0.4591; 0.8326 0.4159 0.4352; 0.6707 0.9946 0.6914; 0.8403 0.2544 0.6838; 0.6989 0.1695 0.9115; 0.8278 0.4136 0.9401; 0.6641 0.4988 0.1874; 0.8355 0.7494 0.1881; 0.6681 0.6659 0.4343; 0.8392 0.9126 0.4455; 0.6722 0.5020 0.6864; 0.8304 0.7473 0.6840; 0.6688 0.6692 0.9394; 0.8701 0.8939 0.9263"}}, "run_times": ["one phase's search with PET-MAD, and its r²SCAN+rVV10 relaxations in our DFT code, 4 runs (96 atoms): 115 to 235 s each on 8 vCPUs (AMD EPYC, Intel Xeon).", "one phase's search with PET-MAD, and its r²SCAN+rVV10 relaxations in our DFT code, 2 runs (96 atoms): 157 to 181 s each on 4 vCPUs (AMD EPYC).", "one route's r²SCAN+rVV10 relaxations and elastic bands in our DFT code, with starts and steps from PET-MAD (96 atoms): 983 s on 8 vCPUs (Intel Xeon).", "r²SCAN+rVV10 single points in our DFT code, with a search for lower electronic states and Bader charges (96 atoms): 1,725 s on 8 vCPUs (Intel Xeon).", "the phases, bands and saddle relaxed again in r²SCAN, in our DFT code, with steps from PET-MAD (96 atoms): 1,634 s on 8 vCPUs (Intel Xeon).", "r²SCAN single points in our DFT code, with a search for lower electronic states (96 atoms): 107 s on 8 vCPUs (Intel Xeon).", "the phases, bands and saddle relaxed again in PBEsol, in our DFT code, with steps from PET-MAD (96 atoms): 2,015 s on 8 vCPUs (Intel Xeon).", "PBEsol single points in our DFT code, with a search for lower electronic states (96 atoms): 79 s on 8 vCPUs (Intel Xeon).", "the phases, bands and saddle relaxed again in LDA, in our DFT code, with steps from PET-MAD (96 atoms): 1,680 s on 8 vCPUs (Intel Xeon).", "LDA single points in our DFT code, with a search for lower electronic states (96 atoms): 79 s on 8 vCPUs (Intel Xeon).", "HSE06 single points in our DFT code, with a search for lower electronic states (96 atoms): 33 s on one H100."]}